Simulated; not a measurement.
{"formula": "BiIn2GaS6", "space_group": "P2_1/m", "property": "point defect", "of": {"defect": "In on Ga's site"}, "method": {"name": "HSE06 supercell at one k-point, with the atoms held where r²SCAN+rVV10 left them after a search in PBEsol, and corrected for its size", "program": "VASP 6.6.1, with our DFT code for the band gap and the permittivities, and pydefect 0.10.1 for the correction", "known_error": "This sort of defect wasn't checked systematically, but donors' levels deeper than 0.1 eV were 0.3 eV from measured ones on average, and anion vacancies' 0.5 eV."}, "notes": ["Charges from +2 to −2 were calculated, in a supercell of 60 atoms whose images lie 11.2 Å apart. There, at one mean-value k-point, away from Γ, VASP relaxed 16 defect structures with PBEsol, and then, with r²SCAN+rVV10, the best at each charge that the defect held. A relaxation stops, often at its first step in the second functional, once it is predicted to gain under 4 meV more in the first or 8 meV in the second, and that gain is counted. One that runs out of steps may have up to 50 meV left. The size correction (after Kumagai and Oba) uses a static permittivity of 13 to 25 by axis.", "An electron that might trap itself beside it wasn't sought. This In has no valence electron left to give once the defect's charge is 0, so at +2 the further holes are on the host's atoms. Only the nearest neighbours are listed, so longer bonds may be left out.", "In such a compound of Bi, HSE06's gap may be too wide as well as too narrow, and the levels' depths err with it.", "The remaining notes are on the crystal's structure and ground state.", "Without spin–orbit coupling, the gap in r²SCAN+rVV10 of a compound of Pb, Bi or Po can be far wider than the real one, as it is in PbTe and Bi₂Te₃.", "With spin–orbit coupling a gap in r²SCAN+rVV10 is usually too narrow, so it needn't be nearer the real one than the gap without."], "caution": "Some of these results are doubtful; see the notes after them.", "values": {"host_band_gap_eV": 2.72, "stable_charges": null, "transition_levels": [{"charges": "+2/0", "above_valence_band_eV": null, "below_conduction_band_eV": null}]}, "structure": {"cell": {"a": 11.186, "b": 3.8, "c": 12.283, "beta": 116.81}, "sites": [["Bi", "2e", 0.0936, 0.25, 0.388], ["In", "2e", 0.2401, 0.25, 0.7764], ["In", "2e", 0.4498, 0.25, 0.3563], ["Ga", "2e", 0.6666, 0.25, 0.9058], ["S", "2e", 0.0109, 0.25, 0.7803], ["S", "2e", 0.2381, 0.25, 0.1309], ["S", "2e", 0.4584, 0.25, 0.7336], ["S", "2e", 0.6418, 0.25, 0.0769], ["S", "2e", 0.656, 0.25, 0.5688], ["S", "2e", 0.8593, 0.25, 0.396]], "relaxed_in": "r²SCAN+rVV10", "starting_structure": "a calculated one from the Materials Project"}, "ground_state": {"method": "r²SCAN+rVV10", "program": "our DFT code", "energy_above_hull_meV_per_atom": 0, "magnetic_order": "none"}, "notes_on_the_results": {"notes": ["VASP then ran HSE06 on two of the defect's structures and on the perfect cell, with the atoms held. Those are the states that were stable in r²SCAN or might become so, and the hybrid hasn't tested any other charge. The valence-band top is the perfect cell's highest level, moved by r²SCAN's step from its k-point to the true top, and the gap of 2.7 eV is HSE06's by our DFT code. These values leave out spin–orbit coupling, which narrows the ground state's gap by 0.31 eV.", "The study in r²SCAN has these doubts. At a charge of +2, but for the move of the valence-band top to HSE06's, holes are bound hardly more deeply than in the perfect crystal, if at all, and may lie on the host. So that charge isn't counted. Whether a charge more positive than 0 is stable isn't known, since that turns on an energy that this method can't give. The hybrid ran only on its structures, so a level beside a charge of +2 isn't settled here either.", "As the Fermi level rises through the gap, the defect's charge seems to go from +2 to 0. (+2/0) isn't settled, and came out 0.31 eV above the valence-band top and 2.40 eV below the conduction-band bottom. It takes more than one electron at once, and there the charge +1 lies at most 0.31 eV higher (which is what a free hole adds to the charge of 0), so the size of any negative U isn't known. No negative state was found to be stable in the gap.", "Counting from the valence-band top, the study from r²SCAN+rVV10's energies, in the same gap, has (+2/0) at 0.24 eV. Not all of that study's levels are settled.", "At a charge of 0, it has 4 S at 2.41 to 2.52 Å, where Ga had 4 S at 2.24 to 2.34 Å. At a charge of +2, it has 4 S at 2.45 to 2.51 Å, where Ga had 4 S at 2.24 to 2.34 Å, and two S have formed a bond of 2.12 Å."]}, "run_times": {"this_property": ["Our DFT code, r²SCAN single point, 2 runs (20 atoms): 8 s (24 k-points) and 22 s (84 k-points) on 4 vCPUs (AMD EPYC 9R45).", "Our DFT code, r²SCAN single point with band energies, 5 runs (20 atoms): from 17 s (24 k-points, bands at 45 k-points) to 27 s (24 k-points, bands at 57 k-points) on 4 vCPUs, summing to 1.8 min.", "Our DFT code, HSE06 single point with band energies (20 atoms, 20 k-points, bands at 5 k-points): 2.4 min on 32 vCPUs (AMD EPYC).", "Our DFT code, r²SCAN DFPT Γ-point phonons, permittivity and Born charges with their ground state (20 atoms, 40 k-points, further k-points of its own for the field's response): 2.2 min on 16 vCPUs (Intel Xeon).", "pydefect, finite-size charge corrections, 19 runs: 2 to 6 s each on 4 vCPUs, summing to 48 s.", "Its runs, timed or not, include those on the perfect crystal, and the semilocal search for the defect's structures."]}}